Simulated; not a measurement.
{"formula": "Y5BiSb4", "space_group": "R-3m", "property": "band gap", "method": {"name": "HSE06, without phonons or spin–orbit coupling, but for the values that name the coupling", "program": "dft", "known_error": "In our tests HSE06 closed several narrow gaps, of up to 0.3 eV, and an optical one of 0.75 eV. A zero can also be false where the real crystal has a lower symmetry."}, "values": {"band_gap_eV": 0.0, "band_gap_with_spin_orbit_eV": 0.0}, "structure": {"cell": {"a": 4.387, "c": 53.75}, "sites": [["Y", "3a", 0, 0, 0], ["Y", "6c", 0, 0, 0.2011], ["Y", "6c", 0, 0, 0.3994], ["Bi", "3b", 0, 0, 0.5], ["Sb", "6c", 0, 0, 0.0994], ["Sb", "6c", 0, 0, 0.3002]], "relaxed_in": "r²SCAN+rVV10", "starting_structure": "a guess, made by putting other elements into another crystal's structure, and relaxing or resizing it with learned potentials"}, "ground_state": {"method": "r²SCAN+rVV10", "program": "dft", "energy_above_hull_meV_per_atom": 0, "band_gap_eV": 0.0, "band_gap_with_spin_orbit_eV": 0.0, "magnetic_order": "none"}, "notes_on_the_results": {"notes": ["When HSE06 is made self-consistent with spin–orbit coupling, there is still no gap."]}, "run_times": {"this_property": ["HSE06 single point with band energies (10 atoms, 64 k-points, bands at 1 k-point): 22 s on 16 vCPUs (AMD EPYC).", "r²SCAN+SOC single point with band energies (10 atoms, 121 k-points, with a search for the band edges over many further k-points): 15 s on 16 vCPUs (AMD EPYC).", "HSE06+SOC single point (10 atoms, 64 k-points): 3.1 min on 16 vCPUs (AMD EPYC).", "r²SCAN single point, 2 runs (10 atoms): 8 s (49 k-points) and 18 s (361 k-points) on 4 vCPUs (AMD EPYC).", "r²SCAN single point with band energies (10 atoms, 196 k-points, bands at 88 k-points): 10 s on 16 vCPUs (AMD EPYC).", "Together these used 64 vCPU-minutes."]}}